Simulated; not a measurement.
{"formula": "Cd4Te3S", "space_group": "Pmm2", "property": "band gap under pressure", "method": {"name": "r²SCAN+rVV10, from cells of slightly less and more volume with the shape and atoms relaxed, at 0 K", "program": "dft", "known_error": "In our tests of r²SCAN on nine mostly stiff crystals without moments, the gap's dE/d ln V was on average 1.0 eV from the measured one and its dE/dP 7 meV per GPa, though a soft crystal's error per GPa can be many times that."}, "notes": ["The slopes leave out spin–orbit coupling, which can change them.", "The remaining notes are on the crystal's structure and ground state.", "Without spin–orbit coupling, a narrow gap in r²SCAN+rVV10 of a compound of Sb, Te, Hg or Tl can be too wide as well as too narrow.", "With spin–orbit coupling a gap in r²SCAN+rVV10 is usually too narrow, so it needn't be nearer the real one than the gap without."], "caution": "The crystal's structure or ground state is in some doubt; see the notes after the results.", "structure": {"cell": {"a": 4.493, "b": 9.017, "c": 6.305}, "sites": [["Cd", "1a", 0, 0, 0], ["Cd", "1b", 0, 0.5, 0.0561], ["Cd", "2h", 0.5, 0.2697, 0.4989], ["Te", "1c", 0.5, 0, 0.2673], ["Te", "2g", 0, 0.2628, 0.7653], ["S", "1d", 0.5, 0.5, 0.2623]], "relaxed_in": "r²SCAN+rVV10", "starting_structure": "a calculated one, made by putting other elements into a structure from the Materials Project or the Crystallography Open Database and relaxing it with the learned potential PET-OMat"}, "values": {"gap_slope_with_pressure_meV_per_GPa": 46.6, "gap_slope_with_log_volume_eV": -2.17, "least_direct_gap_slope_with_log_volume_eV": -2.17, "hydrostatic_bulk_modulus_GPa": 46.4}, "ground_state": {"method": "r²SCAN+rVV10", "program": "dft", "energy_above_hull_meV_per_atom": 21, "band_gap_eV": 0.93, "band_gap_with_spin_orbit_eV": 0.75, "magnetic_order": "none"}, "notes_on_the_results": {"notes": ["With 2% less and more volume (steps of 0.02 in ln V), and the shape and atoms relaxed, the pressure changes by +0.97 and −0.89 GPa, which is a bulk modulus of 46.4 GPa. Each 1% of volume changes a by 0.32%, b by 0.30% and c by 0.38%.", "The r²SCAN+rVV10 gap changes by +43 meV when squeezed and by −44 meV when stretched, so dE/d ln V is −2.17 eV and dE/dP is 46.6 meV per GPa.", "The gap stays direct, so the least direct gap has nearly the same slope.", "The remaining notes are on the crystal's structure and ground state.", "Another structure of this formula, one from Alexandria in space group Pmn2_1, lies 7 meV per atom below the crystal."]}, "run_times": {"this_property": ["r²SCAN+rVV10 relaxation in a fixed cell, 8 runs (8 atoms, 140 k-points): from 10 s (1 step) to 20 s (4 steps) on 16 vCPUs (AMD EPYC), summing to 2.0 min.", "r²SCAN+rVV10 single point with band energies, 3 runs (8 atoms, 96 k-points, bands at 36 k-points): 23 to 26 s each on 4 vCPUs (AMD EPYC), summing to 72 s.", "Together these used 37 vCPU-minutes."]}}